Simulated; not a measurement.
{"formula": "AlO(OH)", "space_group": "Pnma", "property": "the elastic constants, and the bulk, shear and Young's moduli, in HSE06", "method": {"name": "small strains in HSE06, starting from the crystal as relaxed in HSE06", "program": "dft", "run_in": "HSE06", "as_run": ["The DFT code strained the relaxed crystal in HSE06. Its stresses are corrected for a coarse k-mesh by runs of r²SCAN."], "in_general": "The crystal is relaxed in HSE06, with D3 dispersion if its ground state is in HSE06+D3 or has layers, chains or molecules, and strained slightly along each independent direction, in its magnetic order. Each cell's atoms are relaxed on a coarse k-mesh, and r²SCAN's change of stress on a fine one corrects for that, except in magnetic, correlated or nearly gapless insulators. The moduli are Hill's means at 0 K. The DFT code relaxes the crystal and each strained cell's atoms, and gives the stresses. Our own scripts combine them and fit the constants."}, "notes": ["The DFT code strained the relaxed crystal in HSE06. Its stresses are corrected for a coarse k-mesh by runs of r²SCAN."], "structure": {"cell": {"a": 9.406, "b": 2.839, "c": 4.404}, "sites": [["Al", "4c", 0.1445, 0.25, 0.0476], ["O", "4c", 0.3018, 0.25, 0.7916], ["O", "4c", 0.4455, 0.25, 0.3051], ["H", "4c", 0.4107, 0.25, 0.0929]], "relaxed_in": "HSE06", "starting_structure": "a measured one from the Crystallography Open Database"}, "values": {"bulk_modulus_in_HSE06_in_GPa": 155, "shear_modulus_in_HSE06_in_GPa": 121, "Young's_modulus_in_HSE06_in_GPa": 287}, "notes_on_the_results": {"notes": ["Elastic constants in GPa (atoms relaxed under strains of about 1%, x along a and y in the plane of a and b): C₁₁ = 336, C₁₂ = 97.2, C₁₃ = 70.5, C₂₂ = 401, C₂₃ = 47.9, C₃₃ = 259, C₄₄ = 99.3, C₅₅ = 121, C₆₆ = 130.", "A polycrystal, by Hill's mean: bulk modulus 155 GPa, shear modulus 121 GPa, Young's modulus 287 GPa, Poisson's ratio 0.19.", "Held at HSE06's lattice and not its own, and with its atoms relaxed, r²SCAN gives a bulk modulus of 156 GPa and a shear modulus of 122 GPa."]}, "run_times": {"this_calculation": ["r²SCAN relaxation in a fixed cell for the elastic constants, 7 runs (16 atoms, 160 k-points): from 7 s (6 steps) to 31 s (7 steps) on 16 vCPUs, summing to 1.7 min.", "HSE06 relaxation in a fixed cell for the elastic constants, 6 runs (16 atoms, 24 k-points): from 6 s (3 steps) to 9 s (4 steps) on 16 vCPUs (AMD EPYC), summing to 46 s.", "r²SCAN single point for the elastic constants, 12 runs (16 atoms): from 3 s (24 k-points) to 6 s (160 k-points) on 4 vCPUs (AMD EPYC), summing to 57 s.", "Together these used 43 vCPU-minutes."]}}